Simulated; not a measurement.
{"formula": "CsGdCuS3", "space_group": "Cmcm", "property": "relaxed structure and formation energy", "method": {"name": "r²SCAN+rVV10", "program": "dft"}, "notes": ["A learned potential took the relaxation's first steps, and DFT finished it. No distortion of lower symmetry was looked for, except any that an order of spins or orbitals brings, so the crystal may be unstable against one.", "The hull is built from a list of measured and predicted phases of these elements, in the same method. Most of those were relaxed by a learned potential and then loosely by DFT, which in a few left the potential's cell as it was.", "In our tests the cohesive energies of 22 transition metals missed by 0.4 eV per atom on average, and a compound carries its elements' errors in proportion.", "The states at the Fermi level are averaged over about 0.1 eV.", "A label such as S1 counts that element's sites, in the structure's order.", "Our list of phases has no other structure of this formula, so none was compared.", "r²SCAN+rVV10 can give a metal moments that are too large, or that the real one lacks, and can choose the wrong order."], "caution": "Some of these results are doubtful; see the notes after them.", "values": {"formation_energy_eV_per_atom": -1.491, "energy_above_hull_meV_per_atom": 42, "cohesive_energy_eV_per_atom": 4.56, "band_gap_eV": 0.0, "states_at_fermi_level_per_eV_per_atom": 0.44, "unenhanced_sommerfeld_coefficient_mJ_per_K2_per_mol_of_atoms": 1.04, "density_g_per_cm3": 4.73, "volume_Å3_per_atom": 26.32, "magnetic_order": "antiferromagnetic", "kind_of_order_is_decided_in_this_method": false, "net_moment_μB_per_formula_unit": 0.0, "dimensions_of_bonding": 3, "is_polar": false, "nearest_neighbours_Å": {"Cu–S": 2.28, "Gd–S": 2.72, "Cs–S": 3.54}, "neighbours": {"Cs": "8 S (2 at 3.54, 4 at 3.57 and 2 at 3.73 Å) [1 more S at 4.46 Å]", "Gd": "6 S (2 at 2.72 and 4 at 2.75 Å) [GdS₆ octahedron, angles 84 to 96°]", "Cu": "4 S (2 at 2.28 and 2 at 2.36 Å) [CuS₄ tetrahedron, angles 104 to 125°]", "S1": "2 Cu at 2.36 Å (117° apart), 2 Gd at 2.72 Å and 2 Cs at 3.54 Å", "S2": "1 Cu at 2.28 Å, 2 Gd at 2.75 Å and 3 Cs (2 at 3.57 and 1 at 3.73 Å)"}, "shortest_distances_of_other_pairs_Å": {"Gd–Cu": 3.41, "Cs–Cu": 3.79}, "lowest_mixture_of_other_formulas": [{"formula": "CsGd2CuS4", "space_group": "Cmcm", "share_of_atoms": 0.476, "formation_energy_eV_per_atom": -1.901, "structure_is_from": "OQMD"}, {"formula": "CsCu3S3", "space_group": "Pm-3n", "share_of_atoms": 0.25, "formation_energy_eV_per_atom": -0.623, "structure_is_from": "Alexandria"}, {"formula": "CsGdS2", "space_group": "R-3m", "share_of_atoms": 0.191, "formation_energy_eV_per_atom": -2.136, "structure_is_from": "the Materials Project"}, {"formula": "Cs2S5", "space_group": "P2_12_12_1", "share_of_atoms": 0.083, "formation_energy_eV_per_atom": -0.779, "structure_is_from": "the Materials Project"}], "energy_above_that_mixture_meV_per_atom": 42}, "structure": {"cell": {"a": 4.015, "b": 14.75, "c": 10.667}, "sites": [["Cs", "4c", 0, 0.2655, 0.25], ["Gd", "4a", 0, 0, 0], ["Cu", "4c", 0, 0.5475, 0.25], ["S", "4c", 0, 0.9634, 0.25], ["S", "8f", 0, 0.3806, 0.5609]], "relaxed_in": "r²SCAN+rVV10", "before_relaxation": {"source": "a calculated one from the Alexandria database", "space_group": "Cmcm", "cell": {"a": 4.029, "b": 15.391, "c": 10.67}, "sites": [["Cs", "4c", 0, 0.2592, 0.25], ["Gd", "4a", 0, 0, 0], ["Cu", "4c", 0, 0.5359, 0.25], ["S", "4c", 0, 0.9546, 0.25], ["S", "8f", 0, 0.3865, 0.5653]]}}, "notes_on_the_results": {"notes": ["Through its 6 S, Gd shares edges with 2 Gd and 4 Cu, and corners with 2 Gd (Gd–S–Gd 157°). Through its 4 S, Cu shares edges with 4 Gd, and corners with 2 Cu (Cu–S–Cu 117°). That count leaves out Cs.", "The formation energy is relative to bcc Cs, ferromagnetic hcp Gd, fcc Cu and orthorhombic S₈.", "The magnetic order is undecided, since the lowest states are too close to rank with confidence."], "on_the_method": {"known_error": "On compounds with a large volume per atom in our tests, it missed measured formation enthalpies by 0.06 eV per atom and volumes by 1.7% on average. Its competing phases and elements may have used any of our builds. Put on one zero, their energies agreed within 0.13 meV per atom in nine of ten, but about one magnetic run in fifty ended in another state."}}, "run_times": {"relaxation_and_ground_state": ["The learned potential PET-OMat, first guess at the structure, which DFT may not use (12 atoms): 11 s on 4 vCPUs (Intel Xeon).", "r²SCAN+rVV10 single point (12 atoms, 48 k-points, spin-polarised): 53 s on 4 vCPUs (Intel Xeon).", "r²SCAN+rVV10 single point, 14 runs (spin-polarised): from 6 s (12 atoms, 144 k-points, light settings) to 43 s (24 atoms, 72 k-points, light settings) on 16 vCPUs, summing to 4.9 min.", "r²SCAN+rVV10 relaxation (12 atoms, 120 k-points, spin-polarised, 6 steps): 28 s on 16 vCPUs (Intel Xeon).", "r²SCAN+rVV10 single point with band energies (24 atoms, 144 k-points, bands at 99 k-points, spin-polarised): 2.6 min on 16 vCPUs (Intel Xeon).", "Together these used 2.2 vCPU-hours."]}}